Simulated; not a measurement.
{"formula": "SrCaMn2O6", "space_group": "Cmmm", "property": "magnetic ordering temperature, exchange couplings and magnons", "method": {"name": "r²SCAN linear response, with a classical Monte Carlo", "program": "The DFT code and UppASD 6.0.2"}, "notes": ["The spins are turned slightly, with all the electrons free to relax, and the energy is mapped on E = −Σ J e·e over pairs of unit vectors, so a positive J favours parallel spins.", "The magnons are from linear spin-wave theory without anisotropy.", "The response leaves out the U with which the crystal was relaxed.", "The Curie–Weiss temperature is much rougher than an ordering temperature, and can have the wrong sign where couplings compete.", "A coupling's neighbours are the number of such pairs that an atom of its first site has, on average.", "With the same couplings, quantum spins S would have mean-field and Curie–Weiss temperatures (S + 1)/S times as large as these classical ones.", "The remaining notes are on the crystal's structure and ground state.", "In our tests on oxides, the gap in r²SCAN with a U missed measured ones by 0.5 eV on average, and was about as often too wide as too narrow.", "r²SCAN+U can choose the wrong magnetic order, or give one to a crystal that really has none."], "caution": "The crystal's structure or ground state is in some doubt; see the notes after the results.", "values": {"neel_temperature_K": 130, "mean_field_temperature_K": 220, "curie_weiss_temperature_K": -335, "model_keeps_the_order": true, "magnon_bandwidth_meV": 40, "fastest_magnon_speed_km_per_s": 15, "slowest_magnon_speed_km_per_s": 8.5, "mean_spins_with_what_they_induce_μB": {"Mn": 2.92}, "chief_couplings": [{"pair": "Mn–Mn", "distance_Å": 3.72, "neighbours": 2, "spins": "opposed", "J_meV": -14.2}, {"pair": "Mn–Mn", "distance_Å": 3.77, "neighbours": 2, "spins": "opposed", "J_meV": -7.3}, {"pair": "Mn–Mn", "distance_Å": 3.8, "neighbours": 2, "spins": "opposed", "J_meV": -14.8}, {"pair": "Mn–Mn", "distance_Å": 5.3, "neighbours": 4, "spins": "parallel", "J_meV": -1.5}, {"pair": "Mn–Mn", "distance_Å": 5.32, "neighbours": 4, "spins": "parallel", "J_meV": -1.2}, {"pair": "Mn–Mn", "distance_Å": 5.35, "neighbours": 4, "spins": "parallel", "J_meV": -1.2}]}, "structure": {"cell": {"a": 7.449, "b": 7.539, "c": 3.798}, "sites": [["Sr", "2a", 0, 0, 0], ["Ca", "2b", 0.5, 0, 0], ["Mn", "4f", 0.25, 0.25, 0.5], ["O", "4e", 0.25, 0.25, 0], ["O", "4h", 0.2869, 0, 0.5], ["O", "4j", 0, 0.2213, 0.5]], "relaxed_in": "r²SCAN+U (U = 1.7 eV on Mn)", "starting_structure": "a calculated one from the Materials Project"}, "ground_state": {"method": "r²SCAN+U", "program": "dft", "energy_above_hull_meV_per_atom": 50, "magnetic_order": "antiferromagnetic"}, "notes_on_the_results": {"notes": ["In this calculation it is an insulator.", "All of one atom's couplings add up to: Mn +57.0 meV. In such a sum each counts as positive where it favours this order. The model fades them out between 7 and 14 Å, and each sum is of the faded ones, though the chief couplings are given whole. In the model, parallel spins lie 72 meV per spin above this order, with the structure held.", "In the model this order is stable against every small turn, so no spiral, canting or other order lies lower.", "The response is on a k-mesh of 108 points, with a smearing of 0.05 eV.", "For Cr, Mn, Fe and Ni, r²SCAN's couplings are usually too strong (judging by Alaei et al., arXiv:2504.15764). Classical spins order too low, which partly hides that in the temperature.", "The remaining notes are on the crystal's structure and ground state.", "Another structure of this formula, one from the Materials Project in space group Pmc2_1, lies 9 meV per atom below the crystal."]}, "run_times": {"this_property": ["r²SCAN single point (20 atoms, 72 k-points, spin-polarised, light settings): 15 s on 4 vCPUs (Intel Xeon).", "r²SCAN single point with exchange couplings (20 atoms, 108 k-points, spin-polarised): 4.0 min on 16 vCPUs (Intel Xeon).", "UppASD, classical Heisenberg Monte Carlo temperature scan with the model's ground state and spin waves (4 spins and 404 couplings per cell, supercells of some thousands of spins): 2.3 min on 2 vCPUs (AMD EPYC).", "Together these used 69 vCPU-minutes."]}}